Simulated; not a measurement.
{"formula": "ZrFe4Sb", "space_group": "F-43m", "property": "orbital make-up of the electronic states", "method": {"name": "r²SCAN, with Löwdin's projections of the states", "program": "our DFT code", "known_error": "In our tests on 61 crystals, our DFT code and VASP agreed within 0.05 eV on a centre and 1 point on a share nine times in ten, but another choice of orbitals often changes a share by 10 to 60% of itself, and typically moves a centre by 0.1 eV, or by 0.3 for an early metal's d and 0.7 for a metal's p."}, "notes": ["Our DFT code projects the states on free atoms' orbitals, made orthogonal by Löwdin's method, and our own script averages over energy, so counts and shares are approximate.", "A shell's centre is the mean energy of the middle 80% of its filled states, over all its element's atoms, and its marks are the means around their 10% and 90% points. Its count includes its share of the bonds, so a formally empty shell has one too.", "Energies are from the Fermi level, and states are counted down to −12 eV, or −17 for Zr 4d, Sb 5s and Sb 5p. A shell may have gaps between its marks, so its centre is a mean and needn't be a level. Weight in a distant band can pull a mark far out, and the centre too.", "Densities of states are of both spins, and are converged to about 5%, except beside narrow peaks and in dips. Those at the Fermi level are averaged over about 0.1 eV, so beside a steep edge they take in its tail.", "The rest of the states lies in shells that aren't named, such as most elements' outer s, or in no orbital, as between the atoms. Most metals' empty p shells aren't projected on, so their neighbours' counts and shares take in part of that weight.", "These states are calculated without spin–orbit coupling, which would split Sb 5p.", "The remaining notes are on the crystal's structure and ground state.", "r²SCAN puts the magnetic metals Cr, Fe and Co too low in energy beside many of their compounds, so one that has been made can seem unstable, most of all where that element is among its competing phases.", "r²SCAN can give a metal moments that are too large, or that the real one lacks, and can choose the wrong order."], "structure": {"cell": {"a": 7.076}, "sites": [["Zr", "4a", 0, 0, 0], ["Fe", "16e", 0.6257, 0.6257, 0.6257], ["Sb", "4c", 0.25, 0.25, 0.25]], "relaxed_in": "r²SCAN", "starting_structure": "a calculated one from the Alexandria database"}, "values": {"filled_shells": {"Zr 4d": {"electrons_per_atom": 3.3, "centre_eV": -2.54, "lower_mark_eV": -5.9, "upper_mark_eV": -0.6}, "Fe 3d": {"electrons_per_atom": 6.8, "centre_eV": -2.5, "lower_mark_eV": -4.4, "upper_mark_eV": -0.8}, "Sb 5s": {"electrons_per_atom": 1.6, "centre_eV": -10.68, "lower_mark_eV": -11.4, "upper_mark_eV": -5.2}, "Sb 5p": {"electrons_per_atom": 3.7, "centre_eV": -4.51, "lower_mark_eV": -6.6, "upper_mark_eV": -1.1}}, "states_at_the_fermi_level_per_eV_per_atom": 0.21, "mean_states_per_eV_per_atom_in_ranges_from_the_fermi_level": {"−1.5 to 0 eV": 1.07, "−0.3 to 0 eV": 0.46, "0 to 0.3 eV": 0.21, "0 to 1.5 eV": 0.6}, "shares_at_the_fermi_level_percent": {"Fe 3d": 80, "Zr 4d": 10, "Sb 5p": 1, "the rest": 9}, "states_at_the_fermi_level_per_eV_per_atom_of_its_element": {"Zr 4d": 0.13, "Fe 3d": 0.25, "Sb 5s": 0.001, "Sb 5p": 0.013}}, "ground_state": {"method": "r²SCAN", "program": "our DFT code", "energy_above_hull_meV_per_atom": 130, "magnetic_order": "ferrimagnetic"}, "notes_on_the_results": {"notes": ["Within 1.5 eV of the Fermi level the density of states, per eV and atom and averaged over about 0.1 eV, is highest (1.59) at −1.05 eV. Within 1.5 eV of the Fermi level it is lowest (0.18) at +0.05 eV."]}, "run_times": {"this_property": ["Our DFT code, r²SCAN single point with density of states (6 atoms, 9×9×9 k-mesh, 16×16×16 k-mesh for the density of states, spin-polarised): 52 s on 4 vCPUs (AMD EPYC)."]}}